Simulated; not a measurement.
{"formula": "NaTlSO4", "space_group": "P31c", "property": "spin–orbit splittings at the band edges", "method": {"name": "r²SCAN with spin–orbit coupling", "program": "dft", "known_error": "In our tests on 11 semiconductors with no atom heavier than tellurium, r²SCAN's split-off energies were typically 5% under the measured ones (in Carrier and Wei, arXiv:cond-mat/0403409), while its gaps are usually too narrow, and its spin splittings have had only one test against measurement (Sakano et al., arXiv:1205.3005)."}, "notes": ["The bands, and so the gap, were made self-consistent with spin–orbit coupling, with no atom moved.", "Coordinates of k are in the reciprocal axes of the conventional cell.", "The remaining notes are on the crystal's structure and ground state.", "The gap in r²SCAN is typically 20 to 30% too narrow, by our tests.", "With spin–orbit coupling a gap in r²SCAN is usually too narrow, so it needn't be nearer the real one than the gap without."], "structure": {"cell": {"a": 5.42, "c": 9.541}, "sites": [["Na", "2b", "1/3", "2/3", 0], ["Tl", "2a", 0, 0, 0.2212], ["S", "2b", "1/3", "2/3", 0.3866], ["O", "2b", "1/3", "2/3", 0.2309], ["O", "6c", 0.0979, 0.3895, 0.4373]], "relaxed_in": "r²SCAN", "starting_structure": "a calculated one, made by putting other elements into a structure from the Materials Project or the Crystallography Open Database and relaxing it with the learned potential PET-OMat"}, "values": {"r²SCAN_gap_without_the_coupling_eV": 4.68, "r²SCAN_gap_with_the_coupling_eV": 4.45, "valence_top_at": "near k = (0.65, −0.31, 0.11)", "conduction_bottom_at": "M", "valence_spin_splitting_meV": 1, "conduction_spin_splitting_meV": 0, "conduction_spin_splitting_coefficient_α_eV_Å": 0.07}, "ground_state": {"method": "r²SCAN", "program": "dft", "energy_above_hull_meV_per_atom": 27, "magnetic_order": "none"}, "notes_on_the_results": {"notes": ["Without the coupling, neither edge is a threefold level that lies clear of the other bands, so no split-off energy is given.", "Spins at the valence edge: the band's two branches lie 1.1 meV apart. The edge is a valley away from the k-points at which time reversal makes them meet, so it has no linear coefficient.", "Spins at the conduction edge: the band's two branches lie within 1 meV of each other. Near M they part by 2αk, with a linear coefficient α of 0.07 eV Å along [2 1 0], under 0.05 roughly along [0 3 1], and next to nothing at right angles to both. The spins keep mostly to one axis, roughly along [0 1 0]. Their component along it makes up 90% of their squared length, with each direction of k weighted by its splitting squared. The points that are equivalent to it, or nearly, have other axes, and over them all the share is 49%. Rashba's pattern makes up 21% of the spins' squared length, with the same weights."]}, "run_times": {"this_property": ["r²SCAN+SOC single point with band energies (14 atoms, 48 k-points, with a search for the band edges over many further k-points): 21 s on 16 vCPUs (AMD EPYC)."]}}